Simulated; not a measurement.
{"formula": "KHTeOF4", "space_group": "P2_1", "property": "spontaneous polarisation and its reversal", "method": {"name": "r²SCAN, by the Berry phase along a path from a relaxed non-polar structure, at 0 K", "program": "The DFT code, with our own scripts for that structure, the path, the branch and the barrier", "known_error": "In our only test against measurement of a route that moves protons, the tilting of thiourea's molecules, the polarisation was 1.9 times the measured one, and in ice a route that passes them between molecules gave one opposite to the molecules' own dipoles."}, "notes": ["The polarisation is the change from the reference, a non-polar structure halfway to the reversed crystal, on the one branch that the Berry phase follows over 7 points of a path from there to the crystal, which are interpolated and not relaxed. It is the charge that this route carries, and one that moves other atoms, or turns whole molecules, can give another size or the opposite sign.", "Protons move on this route. One that turns whole molecules or groups right over isn't tried, and may be far easier, with a polarisation of another size or the opposite sign.", "The reference was relaxed with its symmetry held, and is given with its own axes, origin and order of sites.", "The reference is the top of the path. Another route could be easier.", "The ideal field comes from the path's steepest slope of the energy against the polarisation, with the whole crystal turning over at once. Real crystals switch at far lower fields, by moving the walls between domains, if they don't break down first.", "Of five far references that were found, DFT was given only the two that a learned potential, PET-OMat, chose after relaxing each itself. No value here is the potential's.", "The values leave out spin–orbit coupling.", "The remaining notes are on the crystal's structure and ground state.", "The gap of a halide in r²SCAN is typically 25 to 35% too narrow, by our tests."], "caution": "Some of these results are doubtful; see the notes after them.", "structure": {"cell": {"a": 4.965, "b": 6.824, "c": 7.575, "beta": 105.94}, "sites": [["K", "2a", 0.1686, 0, 0.2911], ["H", "2a", 0.25, 0.4582, 0.3713], ["Te", "2a", 0.4436, 0.9358, 0.8294], ["O", "2a", 0.4304, 0.393, 0.3844], ["F", "2a", 0.0866, 0.0158, 0.6321], ["F", "2a", 0.1722, 0.3418, 0.0387], ["F", "2a", 0.3389, 0.6509, 0.7809], ["F", "2a", 0.4009, 0.7038, 0.179]], "relaxed_in": "r²SCAN", "starting_structure": "a calculated one from the Materials Project"}, "values": {"spontaneous_polarisation_μC_per_cm2": 11.0, "switching_barrier_upper_bound_meV_per_atom": 14.0, "polar_well_depth_upper_bound_meV_per_atom": 14.0, "ideal_switching_field_upper_bound_MV_per_cm": 21.0, "its_components_along_the_axes_μC_per_cm2": {"b": 11.0}, "quanta_between_branches_μC_per_cm2": {"b": 44.3}, "shifts_along_the_polarisation_Å": {"K": 0.49, "H": 0.21, "Te": 0.05, "O": -0.24, "F1": 0.6, "F2": -0.59, "F3": 0.12, "F4": -0.13}, "reference_band_gap_eV": 5.52, "reference_energy_above_the_crystal_meV_per_atom": 14.0, "reference_structure": {"space_group": "P2_1/m", "cell": {"a": 4.999, "b": 6.83, "c": 7.821, "beta": 107.8}, "sites": [["K", "2e", 0.1196, 0.25, 0.2867], ["H", "2e", 0.7318, 0.25, 0.6272], ["Te", "2e", 0.4276, 0.25, 0.8196], ["O", "2e", 0.5277, 0.25, 0.6046], ["F", "2e", 0.0486, 0.25, 0.6222], ["F", "2e", 0.8439, 0.25, 0.9372], ["F", "4f", 0.4381, 0.5444, 0.7979]]}}, "ground_state": {"method": "r²SCAN", "program": "dft", "energy_above_hull_meV_per_atom": 0, "magnetic_order": "none"}, "notes_on_the_results": {"notes": ["The shifts of the crystal's sites run from the reference to the crystal, and are measured from the mean of the F atoms. The largest shift in any direction is 0.78 Å, of F.", "The path has a gap at every point that was calculated.", "The search went on to far references, which take a large shear, or a shift of over 1.2 Å for some atom or 0.56 Å as a root mean square. Their paths' values are printed only for comparison, since a real crystal may well not switch by so long a route.", "A far one, in space group P2_1/m, lies 136 meV per atom above the crystal. Its unrelaxed path's barrier is 136 meV per atom, and it carries 33.3 μC/cm².", "The remaining notes are on the crystal's structure and ground state.", "The crystal's relaxation moved far from the starting structure."]}, "run_times": {"this_property": ["r²SCAN relaxation, 2 runs (16 atoms, 40 k-points): 13 s (11 steps) and 31 s (15 steps) on 16 vCPUs (AMD EPYC).", "r²SCAN relaxation, 2 runs (16 atoms): 13 s (45 k-points, 2 steps) and 52 s (48 k-points, 15 steps) on 4 vCPUs (AMD EPYC).", "r²SCAN single point, 2 runs (16 atoms): 9 s (144 k-points) and 11 s (160 k-points) on 16 vCPUs (AMD EPYC).", "r²SCAN single point (16 atoms, 150 k-points): 23 s on 4 vCPUs (AMD EPYC).", "r²SCAN single point with band energies, 2 runs (16 atoms, 40 k-points): 8 s (bands at 88 k-points) and 11 s (bands at 67 k-points) on 16 vCPUs (AMD EPYC).", "r²SCAN single point with band energies, 4 runs (16 atoms, 40 k-points): from 10 s (bands at 19 k-points) to 58 s (bands at 40 k-points) on 4 vCPUs (AMD EPYC), summing to 1.9 min.", "r²SCAN single point with Berry-phase polarisation, 16 runs (16 atoms, 80 k-points): 39 s to 2.5 min each on 4 vCPUs (AMD EPYC), summing to 18 min.", "The learned potential PET-OMat, screening of polarisation-switching paths (16 atoms, 5 paths): 33 s on 4 vCPUs (AMD EPYC).", "Together these used 1.9 vCPU-hours."]}}